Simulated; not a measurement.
{"formula": "Sr2LaCoMnO7", "space_group": "Cm", "property": "magnetocrystalline anisotropy and orbital moments", "method": {"name": "r²SCAN with spin–orbit coupling, by second variation with a local stand-in for r²SCAN's exchange–correlation kernel in the spins' response", "program": "dft", "known_error": "On 20 ferromagnetic metals in our tests, given their measured structures and orders, it had the measured easy direction for 15 and the anisotropy constant within a factor of two for 10, but another order can reverse its sign."}, "notes": ["These values belong to the calculated collinear order, which may well not be the real one, and another order would have others.", "The finest k-mesh has 2,400 points, with 90 empty bands and a smearing of 0.1 eV.", "An element's sites are numbered as they come in the structure.", "The remaining notes are on the crystal's structure and ground state.", "r²SCAN+U can choose the wrong magnetic order, or give one to a crystal that really has none.", "With a U, an order of the d orbitals can distort a crystal far more than it really does."], "caution": "The crystal's structure or ground state is in some doubt; see the notes after the results.", "values": {"anisotropy_constant_MJ_per_m3": null}, "structure": {"cell": {"a": 5.441, "b": 5.433, "c": 10.364, "beta": 105.11}, "sites": [["Sr", "2a", 0, 0, 0], ["Sr", "2a", 0.1777, 0, 0.3601], ["La", "2a", 0.3648, 0, 0.7256], ["Co", "2a", 0.7765, 0, 0.5532], ["Mn", "2a", 0.584, 0, 0.1693], ["O", "2a", 0.4839, 0, 0.9676], ["O", "2a", 0.6781, 0, 0.3582], ["O", "2a", 0.8749, 0, 0.7544], ["O", "4b", 0.0311, 0.2497, 0.5629], ["O", "4b", 0.3334, 0.25, 0.1679]], "relaxed_in": "r²SCAN+U (U = 2.3 eV on Co and 1.7 eV on Mn)", "starting_structure": "a calculated one from the Alexandria database"}, "ground_state": {"method": "r²SCAN+U", "program": "dft", "energy_above_hull_meV_per_atom": 31, "magnetic_order": "ferromagnetic", "kind_of_order_is_decided_in_this_method": false}, "notes_on_the_results": {"notes": ["None of the figures below is given as a value, since it is an oxide or a halide that comes out as a metal, which is often false and then spoils the anisotropy.", "Spin–orbit coupling is added to the collinear state by second variation. In r²SCAN the spin moments within atomic spheres are Co 1.34, Mn 2.64, O3 −0.06, O5 0.04 μB. This calculation leaves out the U, so its moments and gap differ from the ground state's. The net spin moment gives μ₀M = 0.36 T. The magnetic atoms are taken to be those of Co and Mn.", "The easiest direction comes out as [1 0 0.03]. Spins along b cost 0.115 meV per magnetic atom more, and along [0.39 0 1], the hardest, 0.305. The barrier between the first two is K = 0.249 MJ/m³, to within about 0.091 from the k-points and their smearing.", "Orbital moments within atomic spheres, in second variation, with the spins along [1 0 0.03] and then along b, and positive where parallel to the atom's spin: Co 0.059 and 0.063; Mn −0.018 and −0.018; O2 0.002 and 0.003; O4 0.002 and 0.003 μB.", "The remaining notes are on the crystal's structure and ground state.", "The crystal's structure is within 0.1 Å of space group I4mm.", "The crystal's relaxation began in space group I4mm with 12 atoms in the primitive cell, and didn't keep that symmetry.", "The magnetic order is undecided, since the lowest states are too close to rank with confidence.", "The crystal comes out as a metal with its U, which suits insulators: a U favours moments, and an order of charges or orbitals that would open a gap can be missed."]}, "run_times": {"this_property": ["r²SCAN single point with force-theorem magnetic anisotropy, 2 runs (12 atoms, 300 k-points, spin-polarised): 4.5 min and 9.0 min (2,400-point k-mesh for the non-self-consistent bands) on 16 vCPUs (AMD EPYC).", "pymatgen, Ewald sums of magnetic dipoles: 1 s on 4 vCPUs (AMD EPYC).", "Together these used 3.6 vCPU-hours."]}}